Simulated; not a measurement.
{"formula": "Sr3MoO6", "space_group": "R-3", "property": "dielectric response", "method": {"name": "r²SCAN perturbation theory, at 0 K", "program": "dft", "known_error": "In our tests against measurements, in r²SCAN, electronic permittivities under 5, in transition metals' compounds, were typically 10% off (4 crystals), and static ones under 20 were 4% off (85, mostly measured at room temperature)."}, "notes": ["The indices and the reflectance, at normal incidence, hold well below the gap and above the vibrations, and the polarisability is by Clausius and Mossotti's relation. A single permittivity is a mean over directions, and the single index and the reflectance follow from the mean electronic permittivity. The principal indices are listed lowest first, and the birefringence is their spread.", "Tensors have x along a and y in the plane of a and b, and a Born tensor is that of the atom at its site's listed position, with a row for each direction of the field. An element's sites are numbered in the structure's order.", "The listed frequencies are harmonic, at Γ and transverse, with each degenerate set given once. Stability away from Γ wasn't calculated.", "The remaining notes are on the crystal's structure and ground state.", "The gap in r²SCAN is typically 20 to 30% too narrow, by our tests."], "structure": {"cell": {"a": 9.817, "c": 11.451}, "sites": [["Sr", "18f", 0.0411, 0.2698, 0.2052], ["Mo", "3a", 0, 0, 0], ["Mo", "3b", 0, 0, 0.5], ["O", "18f", 0.0259, 0.1709, 0.9014], ["O", "18f", 0.0255, 0.1763, 0.4069]], "relaxed_in": "r²SCAN", "starting_structure": "a calculated one from the Alexandria database"}, "values": {"static_permittivity": 14.7, "electronic_permittivity": 3.85, "ionic_permittivity": 10.9, "refractive_index": 1.96, "principal_refractive_indices": [1.931, 1.979, 1.979], "birefringence": 0.048, "reflectance_below_the_gap": 0.106, "electronic_polarisability_Å3_per_formula_unit": 18.5, "static_permittivity_tensor": [[15.5, 0, 0], [0, 15.5, 0], [0, 0, 13.3]], "electronic_permittivity_tensor": [[3.92, 0, 0], [0, 3.92, 0], [0, 0, 3.73]], "born_charges_e": [{"site": "Sr", "mean": 2.55, "tensor": [[2.3, -0.09, -0.16], [-0.04, 2.89, -0.07], [-0.39, 0.12, 2.44]]}, {"site": "Mo1", "mean": 6.96, "tensor": [[6.68, 0.07, 0], [-0.07, 6.68, 0], [0, 0, 7.52]]}, {"site": "Mo2", "mean": 7.08, "tensor": [[7.67, 0.16, 0], [-0.16, 7.67, 0], [0, 0, 5.91]]}, {"site": "O1", "mean": -2.44, "tensor": [[-1.93, 0.5, -0.51], [0.53, -3.03, 1.15], [-0.51, 1.21, -2.35]]}, {"site": "O2", "mean": -2.45, "tensor": [[-1.77, 0.59, -0.42], [0.59, -3.23, 1.13], [-0.34, 1.07, -2.34]]}], "infrared_active_frequencies_cm-1": [83, 91, 118, 140, 186, 186, 196, 217, 263, 295, 302, 312, 353, 360, 405, 419, 479, 503, 516, 538], "permittivity_that_each_adds": [0.14, 0.04, 0.57, 0.06, 1.93, 0.2, 1.19, 1.06, 0.19, 0.02, 0.07, 0.05, 0.81, 2.79, 0.21, 0.07, 0.17, 0.79, 0.38, 0.14], "other_optical_frequencies_cm-1": [123, 125, 134, 157, 183, 190, 220, 234, 237, 287, 413, 419, 420, 451, 514, 580, 738, 752], "highest_polar_longitudinal_frequency_cm-1": 683}, "ground_state": {"method": "r²SCAN", "program": "dft", "energy_above_hull_meV_per_atom": 27, "magnetic_order": "none"}, "notes_on_the_results": {"notes": ["Of the 10.9 that the ions add to the mean permittivity, 2.79 comes from the vibration at 360 cm⁻¹ (kinetic energy 52% O and 44% Mo), 1.93 from that at 186 cm⁻¹ (40% O, 35% Sr and 25% Mo) and 1.19 from that at 196 cm⁻¹ (50% Sr, 39% O and 11% Mo). The lowest vibration that adds 0.1 or more is at 83 cm⁻¹ (76% Sr, 12% O and 11% Mo), and adds 0.14. The polar vibrations' mean frequency, weighted by what each adds and taken over inverse squares, is 220 cm⁻¹.", "The lowest optical vibration's kinetic energy is 76% Sr, 12% O and 11% Mo, and the highest one's 100% O.", "The structure's symmetry forbids piezoelectricity.", "The remaining notes are on the crystal's structure and ground state.", "The crystal lies 27 meV per atom above another structure of this formula, one built by analogy with a form of Sr₃WO₆, in space group P1."]}, "run_times": {"this_property": ["r²SCAN DFPT Γ-point phonons, permittivity and Born charges with their ground state (20 atoms, 54 k-points, further k-points of its own for the field's response): 49 s on 16 vCPUs (AMD EPYC)."]}}